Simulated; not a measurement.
{"formula": "CrSi2", "space_group": "P6_222", "property": "quasiparticle band gap", "method": {"name": "G₀W₀ from r²SCAN, without phonons or spin–orbit coupling", "program": "dft", "known_error": "In our tests on nine chalcogenides, nitrides and silicides of early transition metals, G₀W₀ from r²SCAN missed the measured gap by 0.15 eV on average, and was usually too wide."}, "notes": ["Those differ slightly, which adds to the error of any difference between the runs, and can by itself fail a check.", "The DFT code gives the quasiparticle levels, and our own scripts extrapolate them in plane waves and k-points and interpolate them onto a denser mesh of k-points.", "The remaining notes are on the crystal's structure and ground state.", "A real form can lie above another if it is made at high pressure or temperature. DFT can also misrank two forms, as r²SCAN puts rutile above anatase, and hcp Co above bcc.", "r²SCAN puts the magnetic metals Cr, Fe and Co too low in energy beside many of their compounds, so one that has been made can seem unstable, most of all where that element is among its competing phases."], "caution": "The crystal's structure or ground state is in some doubt; see the notes after the results.", "structure": {"cell": {"a": 4.365, "c": 6.314}, "sites": [["Cr", "3c", 0.5, 0, 0], ["Si", "6i", 0.1662, 0.3324, 0]], "relaxed_in": "r²SCAN", "starting_structure": "a measured one from the Crystallography Open Database"}, "values": {"band_gap_eV": 0.53, "gap_type": "indirect", "valence_top_at": "L", "conduction_bottom_at": "M", "least_direct_gap_eV": 0.75, "least_direct_gap_at": "L", "numerical_error_eV": 0.06, "quasiparticle_weight_at_valence_top": 0.71, "quasiparticle_weight_at_conduction_bottom": 0.71, "gap_between_the_same_states_in_r²SCAN_eV": 0.57, "gap_between_the_same_states_with_bare_exchange_eV": 6.5}, "measured": ["The measured band gap is about 0.35 eV, an indirect gap, at an unstated temperature, by optical absorption, on a polycrystalline film, taken here to be of the form with space group P6_222 (Bost and Mahan, Journal of Applied Physics, 1988).", "A measured gap includes the effects of vibrations and of spin–orbit coupling, which usually narrow it, and an optical one is lower again by the exciton's binding. Where the gap is indirect, a value that isn't said to be direct or indirect may be the lowest direct gap.", "Measured: band gap 0.35 eV.", "Measured: band gap 0.3 eV (300 K).", "Measured: band gap 0.34 eV (300 K, bulk sample).", "Measured: smallest direct gap 0.67 eV (optical absorption)."], "ground_state": {"method": "r²SCAN", "program": "dft", "energy_above_hull_meV_per_atom": 21, "band_gap_eV": 0.57, "magnetic_order": "none"}, "notes_on_the_results": {"notes": ["On 180 k-points, with the screening and the empty bands cut off at 100 eV, G₀W₀'s gap is an unconverged 0.50 eV. Extrapolating the mesh, from 108 and 180 points, changes that by 0.00 eV. Extrapolating the basis, by runs with harder PAW files and cutoffs of up to 400 eV on a coarser mesh, and by a remainder that is fitted to higher cutoffs in small cells, changes it by +0.03 eV. An edge lies between the mesh's points, where the correction is interpolated. The numerical error is about ±0.06 eV, mostly from the basis.", "The remaining notes are on the crystal's structure and ground state.", "The crystal lies 21 meV per atom above another structure of this formula, one from the Materials Project in space group I4/mmm."]}, "run_times": {"this_property": ["G₀W₀@r²SCAN quasiparticle energies with their ground state, 2 runs (9 atoms, 270 bands, 100 eV screening cutoff): 8 s (2×2×2 k-mesh) and 47 s (108 k-points) on 4 vCPUs (Intel Xeon).", "G₀W₀@r²SCAN quasiparticle energies with their ground state (9 atoms, 180 k-points, 270 bands, 100 eV screening cutoff): 23 s on 16 vCPUs (AMD EPYC).", "G₀W₀@r²SCAN quasiparticle energies with their ground state, 2 runs (9 atoms, 2×2×2 k-mesh): 79 s (534 bands, 165 eV screening cutoff) and 4.6 min (1,025 bands, 260 eV screening cutoff) on 4 vCPUs (Intel Xeon).", "G₀W₀@r²SCAN quasiparticle energies with their ground state (9 atoms, 2×2×2 k-mesh, 1,926 bands, 400 eV screening cutoff): 5.6 min on 16 vCPUs (AMD EPYC).", "r²SCAN single point with band energies (9 atoms, 245 k-points, bands at 26 k-points): 7 s on 4 vCPUs (AMD EPYC).", "Together these used 2.1 vCPU-hours."]}}